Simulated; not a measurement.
{"formula": "La3Bi5O12", "space_group": "I-43m", "property": "surface energy and band edges", "of": {"face": "(2 1 1)", "terminations": ["La2Bi2O, with O at 0.28 Å beneath it as cut", "2 La, with Bi2O4 at 0.18 Å beneath it as cut"]}, "method": {"name": "r²SCAN on a slab, with HSE06 for the band edges that are marked so", "program": "dft", "known_error": "In our tests on ten faces, ionisation energies were on average 0.4 eV off in HSE06 and 0.8 in r²SCAN, and up to 1.1 and 1.7 too low (MgO), and seven faces' affinities 0.3 and 0.4 eV off on average, and up to 0.9 and 1.2; the surface energy is untested."}, "notes": ["The band edges are the crystal's own, and leave out the face's states in the gap, which either side may hold.", "The slab's two sides differ, so its energy and stress are their means, and any pair of numbers is in the order of the terminations.", "The slab is bare and stoichiometric. A learned potential (PET-OMat) chose its cut and starting positions, from which r²SCAN relaxed it, with its middle held. A reconstruction may have been missed.", "The remaining notes are on the crystal's structure and ground state.", "With spin–orbit coupling a gap in r²SCAN is usually too narrow, so it needn't be nearer the real one than the gap without."], "caution": "Some of these results are doubtful; see the notes after them.", "structure": {"cell": {"a": 11.355}, "sites": [["La", "12d", 0.25, 0.5, 0], ["Bi", "8c", 0.2446, 0.2446, 0.2446], ["Bi", "12e", 0.2786, 0, 0], ["O", "24g", 0.1032, 0.1032, 0.3884], ["O", "24g", 0.1359, 0.1359, 0.6621]], "relaxed_in": "r²SCAN", "starting_structure": "a guess, made by putting other elements into another crystal's structure, and relaxing or resizing it with learned potentials", "slab": {"atoms": 200, "thickness_A": 23.2, "surface_cell": {"a": 9.83, "b": 16.06, "gamma": 90.0}}}, "values": {"mean_surface_energy_J_per_m2": 0.81, "ionisation_energy_eV": [5.14, 5.43], "electron_affinity_eV": [1.85, 2.14], "ionisation_energy_hse06_eV": [5.58, 5.88], "electron_affinity_hse06_eV": [1.67, 1.97], "filled_surface_states_above_valence_top_eV": 0.43, "empty_surface_states_below_conduction_bottom_eV": 1.05, "mean_tensile_surface_stress_averaged_over_directions_N_per_m": 0.3, "outer_atoms_move_out_from_slab_middle_A": [{"Bi": {"least": -0.32, "greatest": 0.03}, "O": -0.26, "La": -0.2}, {"La": -0.23}]}, "ground_state": {"method": "r²SCAN", "program": "dft", "energy_above_hull_meV_per_atom": 0, "magnetic_order": "none"}, "notes_on_the_results": {"notes": ["Relaxing forms new Bi–O bonds of 2.12 Å in place of severed ones.", "The cut breaks 8.9 La–O (2.40 to 2.73 Å) and 2.5 Bi–O (2.07 to 2.28 Å) bonds per nm², besides 3.8 Bi–O (2.80 Å) contacts, for the two new faces together.", "The values leave out spin–orbit coupling, which takes the crystal's gap from 3.29 to 3.18 eV, and can move both band edges.", "Another cut of this face, which the learned potential puts about as low or lower, wasn't calculated to the end or failed a check.", "The remaining notes are on the crystal's structure and ground state.", "The ground state's band edges weren't searched for again with spin–orbit coupling, so its gap with that may be too wide.", "Without spin–orbit coupling, a wide gap in r²SCAN of an oxide of Bi is typically within about 10% of the measured edge of absorption."]}, "run_times": {"this_property": ["The learned potential PET-OMat, first guess at the structure, which DFT may not use (40 atoms): 7 s on 4 vCPUs (Intel Xeon).", "The learned potential PET-OMat, screening and relaxations of candidate slabs, 6 runs: from 10 s (at most 128 atoms) to 7.5 min (at most 200 atoms, 3 faces) on 16 vCPUs (AMD EPYC), summing to 23 min.", "r²SCAN relaxation in a fixed cell, 4 runs (cell with vacuum): from 66 s (80 atoms, 4 k-points, 9 steps) to 2.5 min (200 atoms, 2 k-points, 7 steps) on 16 vCPUs (AMD EPYC), summing to 7.7 min.", "r²SCAN single point, 15 runs: from 26 s (80 atoms, 4 k-points, cell with vacuum) to 7.2 min (240 atoms, 16 k-points, cell with vacuum) on 16 vCPUs (AMD EPYC), summing to 40 min.", "r²SCAN single point, 4 runs (40 atoms): from 20 s (3×3×3 k-mesh) to 61 s (36 k-points) on 4 vCPUs (AMD EPYC), summing to 2.3 min.", "r²SCAN single point, 2 runs (200 atoms, 24 k-points, cell with vacuum): 7.7 to 9.0 min each on 32 vCPUs (AMD EPYC).", "r²SCAN single point with band energies, 2 runs (bands at 12 k-points, cell with vacuum): 3.4 min (120 atoms, 4 k-points) and 11 min (200 atoms, 6 k-points) on 16 vCPUs (AMD EPYC).", "r²SCAN single point with band energies, 2 runs (40 atoms, bands at 1 k-point): 17 s (2×2×2 k-mesh) and 25 s (3×3×3 k-mesh) on 4 vCPUs (AMD EPYC).", "HSE06 single point with band energies (40 atoms, 2×2×2 k-mesh, bands at 2 k-points): 64 s on 16 vCPUs (AMD EPYC).", "HSE06 single point, 2 runs (cell with vacuum): 4.6 min (120 atoms, 2 k-points) and 4.7 min (80 atoms, 4 k-points) on 16 vCPUs (AMD EPYC).", "Together these used 35 vCPU-hours.", "These runs were for 5 cuts of its faces together."]}}